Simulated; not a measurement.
{"formula": "C9H9Br3", "space_group": "P-1", "property": "spin–orbit splittings at the band edges", "method": {"name": "r²SCAN with spin–orbit coupling", "program": "dft", "known_error": "In our tests on 11 semiconductors with no atom heavier than tellurium, r²SCAN's split-off energies were typically 5% under the measured ones (in Carrier and Wei, arXiv:cond-mat/0403409), while its gaps are usually too narrow, and its spin splittings have had only one test against measurement (Sakano et al., arXiv:1205.3005)."}, "notes": ["The bands, and so the gap, were made self-consistent with spin–orbit coupling, with no atom moved.", "The crystal has an inversion, which with time reversal keeps every level twofold, so no band's spins are split.", "Coordinates of k are in the reciprocal axes of the conventional cell.", "The remaining notes are on the crystal's structure and ground state.", "In a crystal of molecules, the gap in r²SCAN+rVV10 was typically 35 to 45% narrower than by G₀W₀ in our tests."], "structure": {"cell": {"a": 7.471, "b": 8.992, "c": 9.052, "alpha": 120.19, "beta": 107.86, "gamma": 93.05}, "sites": [["C", "2i", 0.2177, 0.2109, 0.1246], ["C", "2i", 0.2343, 0.3308, 0.3199], ["C", "2i", 0.2413, 0.2733, 0.4384], ["C", "2i", 0.2437, 0.5121, 0.3957], ["C", "2i", 0.2529, 0.3821, 0.6205], ["C", "2i", 0.2605, 0.6327, 0.5768], ["C", "2i", 0.2549, 0.3073, 0.7357], ["C", "2i", 0.2631, 0.5604, 0.683], ["C", "2i", 0.2763, 0.8268, 0.6569], ["H", "2i", 0.0946, 0.2205, 0.0296], ["H", "2i", 0.1555, 0.8651, 0.6995], ["H", "2i", 0.1214, 0.2039, 0.6707], ["H", "2i", 0.1984, 0.073, 0.0833], ["H", "2i", 0.2683, 0.4088, 0.8743], ["H", "2i", 0.2777, 0.8622, 0.5589], ["H", "2i", 0.3471, 0.2502, 0.1075], ["H", "2i", 0.4095, 0.9061, 0.7813], ["H", "2i", 0.3757, 0.245, 0.7469], ["Br", "2i", 0.2313, 0.5935, 0.2353], ["Br", "2i", 0.2359, 0.0298, 0.3524], ["Br", "2i", 0.2833, 0.7223, 0.9309]], "relaxed_in": "r²SCAN+rVV10", "starting_structure": "a measured one from the Crystallography Open Database"}, "values": {"r²SCAN_gap_without_the_coupling_eV": 3.44, "r²SCAN_gap_with_the_coupling_eV": 3.44, "valence_top_at": "near k = (−0.4, 0.33, 0.27)", "conduction_bottom_at": "Γ", "valence_spin_splitting_meV": 0, "valence_spin_splitting_coefficient_α_eV_Å": 0, "conduction_spin_splitting_meV": 0, "conduction_spin_splitting_coefficient_α_eV_Å": 0}, "ground_state": {"method": "r²SCAN+rVV10", "program": "dft", "energy_above_hull_meV_per_atom": 117, "magnetic_order": "none"}, "notes_on_the_results": {"notes": ["Without the coupling, neither edge is a threefold level that lies clear of the other bands, so no split-off energy is given."]}, "run_times": {"this_property": ["r²SCAN single point, 2 runs (42 atoms): 10 s (3×3×3 k-mesh) and 12 s (80 k-points) on 16 vCPUs (AMD EPYC).", "r²SCAN single point with band energies, 3 runs (42 atoms, 3×3×3 k-mesh): from 12 s (bands at 47 k-points) to 21 s (bands at 107 k-points) on 16 vCPUs (AMD EPYC), summing to 46 s.", "r²SCAN+SOC single point with band energies (42 atoms, 3×3×3 k-mesh, with a search for the band edges over many further k-points): 19 s on 16 vCPUs (AMD EPYC).", "Together these used 23 vCPU-minutes."]}}